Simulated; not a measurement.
{"formula": "Li4Cu3O6", "space_group": "Cm", "property": "electric field gradients and quadrupole couplings", "method": {"name": "r²SCAN", "program": "dft", "known_error": "In our tests on 74 crystals, none a known magnet or with a U, 83 quadrupole couplings lay typically 10% from the measured ones, but small ones can be far off, and in four salts with nearly degenerate d orbitals Fe's Mössbauer splittings were mostly 1.6 to 3 times too large."}, "notes": ["The gradients are for atoms at rest. Vzz is the tensor's principal value of largest size. A coupling is the size of eQVzz/h, for the isotope's tabulated quadrupole moment Q (Stone, IAEA, INDC(NDS)-0833, 2021). A site's number counts its element's sites in the structure's order.", "The gradients are those of the magnetic state, whose order, uneven filling of the orbitals or slight distortion can give a site a gradient or an asymmetry that the structure's symmetry forbids. Where it makes a site's atoms differ, the largest is given. An NQR line leaves out the hyperfine field of that order, which would split it.", "The remaining notes are on the crystal's structure and ground state.", "Without a U, r²SCAN can turn an insulating oxide or halide with moments into a metal.", "r²SCAN can give a metal moments that are too large, or that the real one lacks, and can choose the wrong order."], "caution": "Some of these results are doubtful; see the notes after them.", "structure": {"cell": {"a": 10.062, "b": 8.159, "c": 7.19, "beta": 116.83}, "sites": [["Li", "2a", 0, 0, 0], ["Li", "2a", 0.4045, 0, 0.693], ["Li", "4b", 0.0224, 0.3374, 0.0458], ["Li", "4b", 0.2206, 0.1639, 0.2896], ["Li", "4b", 0.3179, 0.3389, 0.6006], ["Cu", "2a", 0.2255, 0, 0.9087], ["Cu", "2a", 0.5159, 0, 0.4204], ["Cu", "4b", 0.0063, 0.1636, 0.416], ["Cu", "4b", 0.2118, 0.3333, 0.8885], ["O", "2a", 0.0822, 0, 0.3146], ["O", "2a", 0.6033, 0, 0.9341], ["O", "2a", 0.7976, 0, 0.8], ["O", "2a", 0.9222, 0, 0.4992], ["O", "4b", 0.1034, 0.3208, 0.3453], ["O", "4b", 0.1394, 0.1638, 0.9938], ["O", "4b", 0.3169, 0.1649, 0.8353], ["O", "4b", 0.4183, 0.1731, 0.4949]], "relaxed_in": "r²SCAN", "starting_structure": "a calculated one from the Materials Project"}, "values": {"sites": {"Li1": {"Vzz_1e21_V_per_m2": -0.18, "asymmetry": 0.49, "isotope": "7Li", "quadrupole_coupling_size_MHz": 0.175, "highest_NQR_line_MHz": 0.091}, "Li2": {"Vzz_1e21_V_per_m2": -0.04, "asymmetry": 0.53, "isotope": "7Li", "quadrupole_coupling_size_MHz": 0.042, "highest_NQR_line_MHz": 0.022}, "Li3": {"Vzz_1e21_V_per_m2": -0.19, "asymmetry": 0.95, "isotope": "7Li", "quadrupole_coupling_size_MHz": 0.186, "highest_NQR_line_MHz": 0.106}, "Li4": {"Vzz_1e21_V_per_m2": 0.19, "asymmetry": 0.94, "isotope": "7Li", "quadrupole_coupling_size_MHz": 0.179, "highest_NQR_line_MHz": 0.102}, "Li5": {"Vzz_1e21_V_per_m2": -0.07, "asymmetry": 0.56, "isotope": "7Li", "quadrupole_coupling_size_MHz": 0.068, "highest_NQR_line_MHz": 0.035}, "Cu1": {"Vzz_1e21_V_per_m2": -11.3, "asymmetry": 0.09, "Vzz_axis": "at 89° to its shortest bond (to O)", "isotope": "63Cu", "quadrupole_coupling_size_MHz": 60.4, "highest_NQR_line_MHz": 30.2}, "Cu2": {"Vzz_1e21_V_per_m2": -4.89, "asymmetry": 0.39, "Vzz_axis": "at 90° to its shortest bond (to O)", "isotope": "63Cu", "quadrupole_coupling_size_MHz": 26.0, "highest_NQR_line_MHz": 13.3}, "Cu3": {"Vzz_1e21_V_per_m2": -11.9, "asymmetry": 0.11, "Vzz_axis": "at 88° to its shortest bond (to O)", "isotope": "63Cu", "quadrupole_coupling_size_MHz": 63.3, "highest_NQR_line_MHz": 31.7}, "Cu4": {"Vzz_1e21_V_per_m2": -9.05, "asymmetry": 0.16, "Vzz_axis": "at 87° to its shortest bond (to O)", "isotope": "63Cu", "quadrupole_coupling_size_MHz": 48.1, "highest_NQR_line_MHz": 24.2}, "O1": {"Vzz_1e21_V_per_m2": -9.48, "asymmetry": 0.06, "isotope": "17O", "quadrupole_coupling_size_MHz": 5.87, "highest_NQR_line_MHz": 1.76}, "O2": {"Vzz_1e21_V_per_m2": -9.42, "asymmetry": 0.18, "isotope": "17O", "quadrupole_coupling_size_MHz": 5.83, "highest_NQR_line_MHz": 1.74}, "O3": {"Vzz_1e21_V_per_m2": -8.39, "asymmetry": 0.25, "isotope": "17O", "quadrupole_coupling_size_MHz": 5.19, "highest_NQR_line_MHz": 1.54}, "O4": {"Vzz_1e21_V_per_m2": -11.3, "asymmetry": 0.19, "isotope": "17O", "quadrupole_coupling_size_MHz": 7.01, "highest_NQR_line_MHz": 2.09}, "O5": {"Vzz_1e21_V_per_m2": 8.42, "asymmetry": 0.81, "isotope": "17O", "quadrupole_coupling_size_MHz": 5.21, "highest_NQR_line_MHz": 1.42}, "O6": {"Vzz_1e21_V_per_m2": -9.33, "asymmetry": 0.4, "isotope": "17O", "quadrupole_coupling_size_MHz": 5.77, "highest_NQR_line_MHz": 1.68}, "O7": {"Vzz_1e21_V_per_m2": -9.52, "asymmetry": 0.48, "isotope": "17O", "quadrupole_coupling_size_MHz": 5.89, "highest_NQR_line_MHz": 1.7}, "O8": {"Vzz_1e21_V_per_m2": 8.66, "asymmetry": 0.98, "isotope": "17O", "quadrupole_coupling_size_MHz": 5.36, "highest_NQR_line_MHz": 1.42}}}, "ground_state": {"method": "r²SCAN", "program": "dft", "energy_above_hull_meV_per_atom": 17, "magnetic_order": "ferromagnetic", "kind_of_order_is_decided_in_this_method": false}, "notes_on_the_results": {"notes": ["By Löwdin's projections, Cu1's d orbitals hold 9.17 electrons, and dxy + dx²−y² − (dxz + dyz)/2 − dz² is −0.69, with z along the axis of Vzz; Cu3's d orbitals hold 9.15 electrons, and dxy + dx²−y² − (dxz + dyz)/2 − dz² is −0.70, with z along the axis of Vzz; Cu4's d orbitals hold 9.22 electrons, and dxy + dx²−y² − (dxz + dyz)/2 − dz² is −0.64, with z along the axis of Vzz. These counts move charge from anions to cations, so they compare only between sites with like neighbours, and to about 0.03 electron. A positive imbalance makes Vzz more positive, but uneven p orbitals, which aren't counted, often outweigh it.", "At Li1, Li2, Li3, Li4, Li5, O1, O2, O3, O4, O5, O6, O7 and O8, a coarser mesh of k-points may change the gradient by up to a quarter, or by 0.04 × 10²¹ V/m² where it is small.", "Where the asymmetry is near 1, Vzz's sign and axis say little.", "The remaining notes are on the crystal's structure and ground state.", "Learned potentials relaxed some other structures of this formula and put them higher, and DFT didn't calculate them, so one may still be lower.", "The magnetic order is undecided, since the lowest states are too close to rank with confidence.", "The ground state's Fermi level lies about 0.5 eV above a gap of about 0.3 eV, with 2 electrons between them for every 26 atoms."]}, "run_times": {"this_property": ["r²SCAN single point with electric field gradients, 2 runs (26 atoms, spin-polarised): 92 s (384 k-points) and 1.8 min (245 k-points) on 16 vCPUs.", "r²SCAN single point (26 atoms, 384 k-points, spin-polarised): 96 s on 16 vCPUs (AMD EPYC).", "Together these used 78 vCPU-minutes."]}}